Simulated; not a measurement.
{"formula": "Ag2HgSiS4", "space_group": "Pmn2_1", "property": "large polarons", "method": {"name": "r²SCAN, by Fröhlich's model and Feynman's solution of it, from the band masses, the Born charges and the vibrations at Γ", "program": "dft", "known_error": "In our tests on six simple semiconductors and halides, the electrons' coupling lay within 20% of the value that follows from measurements in five (listed by Devreese, arXiv:cond-mat/0004497) and was half of it in CuCl (whose measured phonon we took from memory), and holes, edges of d or f bands and compounds of Pb, Bi or Po weren't tested."}, "notes": ["Spin–orbit coupling is left out. Where an edge is made of the levels of Hg, other than s levels, it can change that carrier's mass severalfold, and the other values change with the mass.", "Masses are in electron masses, at the polar phonons' energy from each band edge, and α is the Fröhlich coupling. The model leaves out short-range forces, which can trap a carrier whatever its α.", "The remaining notes are on the crystal's structure and ground state.", "r²SCAN puts Cu's and Ag's filled d levels too high, so such a compound's gap is typically 0.6 to 1.1 eV too narrow, and can close."], "caution": "Some of these results are doubtful; see the notes after them.", "structure": {"cell": {"a": 7.665, "b": 7.04, "c": 6.636}, "sites": [["Ag", "4b", 0.2412, 0.1707, 0], ["Hg", "2a", 0, 0.3673, 0.4858], ["Si", "2a", 0, 0.6756, 0.9825], ["S", "2a", 0, 0.3913, 0.8726], ["S", "2a", 0, 0.6852, 0.3037], ["S", "4b", 0.2252, 0.827, 0.8778]], "relaxed_in": "r²SCAN", "starting_structure": "a guess, made by putting other elements into another crystal's structure, and relaxing or resizing it with learned potentials"}, "values": {"electron_frohlich_coupling": null, "electron_polaron_binding_meV": null, "electron_polaron_mass_m_e": null, "hole_frohlich_coupling": null, "hole_polaron_binding_meV": null, "hole_polaron_mass_m_e": null, "mean_longitudinal_polar_phonon_meV": null}, "ground_state": {"method": "r²SCAN", "program": "dft", "energy_above_hull_meV_per_atom": 0, "magnetic_order": "none"}, "notes_on_the_results": {"notes": ["A polar vibration is so soft that the coupling depends on small errors in the forces. The lowest polar one lies at 23 cm⁻¹, and its kinetic energy is 50% Hg and 42% Ag. Adding (2.5 meV)² to the square of each vibration's energy changes the coupling by more than our limit of 8%.", "ε∞ is 6.65 and ε₀ is 13.1, and 1/ε∞ − 1/ε₀, as a mean over directions, is 0.0727. The longitudinal polar modes that screen most lie between 3 and 65 meV. One mean stands for them only roughly. Of all this, only ε∞ counts as a value.", "Electrons, at Γ: the conductivity mass is 0.20, and α uses ⟨√m⟩² = 0.20. Summed over the polar modes, α is 1.01, and with a mean phonon of 18 meV the length √(ħ/2mω) is 32.4 Å. The polaron is bound by 18.4 meV, and its mass is 0.24. None of these numbers for the electrons counts as a value, since they rest on that soft vibration.", "Holes, at Γ: the conductivity mass is 0.88, and α uses ⟨√m⟩² = 0.98. Summed over the polar modes, α is 2.17, and with a mean phonon of 18 meV the length √(ħ/2mω) is 14.6 Å. The polaron is bound by 40.6 meV, and its mass is 1.5. With the band's anisotropy, the coupling is taken to add to the polaron's mass as α = 2.63 would in a round band. By direction and band, the masses run from about 0.49 to 2.0 or more, so one mass stands for them only roughly. None of these numbers for the holes counts as a value, since they rest on that soft vibration.", "With so narrow a calculated gap, ε∞ and a light band's mass can be far off, and the polarons' values with them."]}, "run_times": {"this_property": ["r²SCAN DFPT Γ-point phonons, permittivity and Born charges with their ground state (16 atoms, 72 k-points, 294-point k-mesh for the density and further k-points of its own for the field's response): 4.0 min on 16 vCPUs (AMD EPYC).", "r²SCAN DFPT Γ-point phonons with their ground state (16 atoms, 250 k-points): 3.8 min on 16 vCPUs (AMD EPYC).", "r²SCAN single point with band energies (16 atoms, 72 k-points, bands at 56 k-points): 21 s on 16 vCPUs (AMD EPYC).", "Together these used 2.2 vCPU-hours."]}}